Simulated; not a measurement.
{"material": "AlN with Sr on 4.17% of the cation sites and Ge on 4.17% of the cation sites, stress-free", "wanted": "its permittivity, stiffness and piezoelectric constants", "series": ["AlN with 2 X on cation sites and 2 Ge on cation sites, in a cell of 48 formula units, stress-free: the element X changes", "AlN with 2 Sr on cation sites and 2 X on cation sites, in a cell of 48 formula units, stress-free: the element X changes", "AlN with n Sr on cation sites and n Ge on cation sites, in a cell of 48 formula units, stress-free: the number n changes"], "method": "Plane-wave PAW DFT in our DFT code, at 0 K, in a neutral periodic cell of 48 formula units, Al44Sr2Ge2N48, with a smooth cutoff centred at 570 eV (510 in HSE06). Structures were searched with the learned potential PET-MAD, and relaxed on the forces of r²SCAN+rVV10. The cations are in one fixed quasi-random arrangement. The cell's a and c are relaxed, and it keeps its hexagonal shape. Values in r²SCAN, PBEsol, LDA and HSE06 are each relaxed again in that functional, on its own lattice. Gaps are between the last filled and the first empty level on four k-points that include Γ, after a search for lower electronic states. Optical permittivities and Born charges are by perturbation theory, on k-points that our DFT code refines. The ions' harmonic response, the stiffness and the Berry phases are by finite differences on the k-point (¼, ¼, ¼), and in HSE06 on those four points.", "definitions": "Permittivities are relative and at fixed strain, stiffnesses are at fixed field, and piezoelectric constants are the proper ones. All are those of one domain, with no part from moving walls, hopping defects or a change of phase. Axis 3 is c, from a cation to the anion that it bonds along c, and the tensors are averaged about it. d33f = e33/C33 and e31f = e31 − e33·C13/C33 are a clamped film's, kt² = e33²/(e33² + ε₀·ε33·C33), and the sound speed is the longitudinal one at open circuit. The effective polar frequency is that at which one vibration with all the Born charges' strength would give the ions' part of the permittivity. The shifts are means along axis 3, for a field or a strain along it, and linearity is tested only there. Coordinations are Hoppe's effective ones.", "known_errors": ["Mean errors of r²SCAN+rVV10 against measurements at room temperature, with marks that were set beforehand: undoped wurtzites' stiffness, 5% on 15 values (mark 10%); undoped wurtzites' piezoelectric constants, 17% on 6 values (mark 20%); undoped wurtzites' static permittivity, 8% on 5 values (mark 15%); AlScN's stiffness, 5% on 14 values (mark 10%) and 8% on 6 changes with doping (mark 50%); AlScN's piezoelectric constants e, 10% on 11 values (mark 20%) and 22% on 2 changes with doping (mark 50%); AlScN's piezoelectric constants d, 13% on 7 values (mark 30%); d33 in wurtzite alloys other than AlScN, 57% on 4 values (mark 30%), which misses; their gain in d33, 37% on 6 changes with doping (mark 50%); AlN alloys' coupling, 36% on 7 values (mark 30%) and 65% on 2 changes with doping (mark 50%), which misses; AlN alloys' sound speed, 6% on 5 values (mark 7%) and 20% on 3 changes with doping (mark 50%); AlN alloys' static permittivity, 19% on 8 values (mark 20%); wurtzites' optical permittivity, 12% on 11 values (mark 10%) and 37% on 5 changes with doping (mark 50%), which misses.", "For AlN and its alloys alone, the sizes were off by these amounts: static permittivity −35 to +15% (9 values); constants e −13 to +24% (14 values); constants d −22 to +28% (9 values); coupling −4 to +94% (7 values); stiffness −16 to +14% (19 values); optical permittivity −6 to −3% (3 values).", "Most alloys' measured values are films' or resonators', and laboratories differ by up to about half, so that error may not all be the method's. Strained films, GaN's piezoelectric constants and hosts other than AlN, GaN and ZnO weren't checked against measurements.", "Against denser k-meshes, in three alloys, the semilocal permittivities, stiffnesses and e33 moved by 0.2% at most, and the shears' e by under 2%.", "In 8 polar cells VASP, along our DFT code's patterns of shifts, differed on average by 12.6% in the ions' part of ε33, 1.2% in e33 and 0.3% in C33.", "In 12 nitride alloys, the standard deviation between two or three quasi-random arrangements was 0 to 8% in e33, 1 to 12% in d33f and 0 to 5% in ε33."], "phases": {"wurtzite": {"static_permittivity_33": {"r²SCAN+rVV10": 10.26, "r²SCAN": 10.3, "PBEsol": 10.88, "LDA": 10.63, "HSE06": 10.17}, "static_permittivity_11": {"r²SCAN+rVV10": 8.22, "r²SCAN": 8.24, "PBEsol": 8.76, "LDA": 8.55, "HSE06": 8.15}, "optical_permittivity_33": {"r²SCAN+rVV10": 4.53, "r²SCAN": 4.51, "PBEsol": 4.94, "LDA": 4.83, "HSE06": 4.42}, "optical_permittivity_11": {"r²SCAN+rVV10": 4.37, "r²SCAN": 4.35, "PBEsol": 4.75, "LDA": 4.66, "HSE06": 4.27}, "e33_C_per_m2": {"r²SCAN+rVV10": 1.49, "r²SCAN": 1.45, "PBEsol": 1.55, "LDA": 1.61, "HSE06": 1.5}, "e31_C_per_m2": {"r²SCAN+rVV10": -0.51, "r²SCAN": -0.49, "PBEsol": -0.55, "LDA": -0.57, "HSE06": -0.52}, "e15_C_per_m2": {"r²SCAN+rVV10": -0.37, "r²SCAN": -0.35, "PBEsol": -0.39, "LDA": -0.41, "HSE06": -0.37}, "d33_pm_per_V": {"r²SCAN+rVV10": 5.5, "r²SCAN": 5.3, "PBEsol": 6.3, "LDA": 6.3, "HSE06": 5.6}, "d31_pm_per_V": {"r²SCAN+rVV10": -2.2, "r²SCAN": -2.1, "PBEsol": -2.6, "LDA": -2.6, "HSE06": -2.2}, "d15_pm_per_V": {"r²SCAN+rVV10": -3.4, "r²SCAN": -3.2, "PBEsol": -3.9, "LDA": -4.0, "HSE06": -3.3}, "d33f_pm_per_V": {"r²SCAN+rVV10": 4.16, "r²SCAN": 4.05, "PBEsol": 4.68, "LDA": 4.66, "HSE06": 4.22}, "e31f_C_per_m2": {"r²SCAN+rVV10": -0.96, "r²SCAN": -0.92, "PBEsol": -1.04, "LDA": -1.09, "HSE06": -0.98}, "thickness_coupling_kt2_percent": {"r²SCAN+rVV10": 6.4, "r²SCAN": 6.0, "PBEsol": 7.0, "LDA": 7.4, "HSE06": 6.6}, "C33_GPa": {"r²SCAN+rVV10": 358, "r²SCAN": 357, "PBEsol": 330, "LDA": 346, "HSE06": 355}, "C11_GPa": {"r²SCAN+rVV10": 369, "r²SCAN": 368, "PBEsol": 343, "LDA": 359, "HSE06": 369}, "C12_GPa": {"r²SCAN+rVV10": 135, "r²SCAN": 132, "PBEsol": 130, "LDA": 138, "HSE06": 135}, "C13_GPa": {"r²SCAN+rVV10": 108, "r²SCAN": 105, "PBEsol": 106, "LDA": 112, "HSE06": 109}, "C44_GPa": {"r²SCAN+rVV10": 109, "r²SCAN": 110, "PBEsol": 100, "LDA": 104, "HSE06": 110}, "sound_speed_along_c_km_per_s": {"r²SCAN+rVV10": 10.42, "r²SCAN": 10.41, "PBEsol": 10.09, "LDA": 10.22, "HSE06": 10.39}, "gap_eV": {"r²SCAN+rVV10": 3.64, "r²SCAN": 3.65, "PBEsol": 2.99, "LDA": 3.22, "HSE06": 4.48}, "lattice_constants_A": {"r²SCAN+rVV10": [3.138, 5.029], "r²SCAN": [3.142, 5.036], "PBEsol": [3.147, 5.038], "LDA": [3.122, 4.998], "HSE06": [3.139, 5.025]}, "what_explains_them_in_r²SCAN+rVV10": {"c_over_a": 1.603, "mean_u": 0.3819, "least_and_most_buckling_of_a_column_A": [0.31, 0.68], "volume_per_cation_site_A3": 21.45, "density_g_per_cm3": 3.517, "by_element": {"Al": {"coordination": 4.0, "bond_A": 1.896, "bader_charge_e": 2.5, "born_charge_11_33_e": [2.55, 2.7], "shift_against_N_pm_per_MV_per_cm": 0.26, "shift_against_N_pm_per_percent_of_strain": 0.92}, "Sr": {"coordination": 4.0, "bond_A": 2.336, "bader_charge_e": 1.4, "born_charge_11_33_e": [2.32, 2.3], "shift_against_N_pm_per_MV_per_cm": -0.09, "shift_against_N_pm_per_percent_of_strain": 1.8}, "Ge": {"coordination": 4.0, "bond_A": 1.877, "bader_charge_e": 2.07, "born_charge_11_33_e": [3.01, 3.21], "shift_against_N_pm_per_MV_per_cm": 0.22, "shift_against_N_pm_per_percent_of_strain": 0.94}, "N": {"coordination": 3.8, "bond_A": 1.895, "bader_charge_e": -2.43, "born_charge_11_33_e": [-2.56, -2.7]}}, "largest_shear_stress_that_the_held_shape_leaves_GPa": 0.3, "effective_polar_frequency_11_33_per_cm": [645, 558], "ions'_part_of_the_permittivity_33": {"linear": 5.74, "between fields of ±1 MV/cm": 5.74}, "with_the_ions_clamped": {"e33_C_per_m2": -0.45, "C33_GPa": 452}, "ions'_part_of_e33_C_per_m2": {"linear": 1.94, "between strains of ±0.5%": 1.94}}}}, "changes": {"from": "AlN, stress-free", "the wurtzite phase's static permittivity along c": {"r²SCAN+rVV10": 1.11, "r²SCAN": 1.13, "PBEsol": 1.09, "LDA": 1.1, "HSE06": 1.02, "methods_agree_on_the_sign": "yes"}, "the wurtzite phase's e33, in C/m²": {"r²SCAN+rVV10": -0.02, "r²SCAN": -0.01, "PBEsol": -0.04, "LDA": -0.03, "HSE06": -0.03, "methods_agree_on_the_sign": "too close to tell"}, "the wurtzite phase's d33 with its plane clamped, in pm/V": {"r²SCAN+rVV10": 0.24, "r²SCAN": 0.24, "PBEsol": 0.2, "LDA": 0.23, "HSE06": 0.2, "methods_agree_on_the_sign": "yes"}, "the wurtzite phase's thickness coupling kt², in %": {"r²SCAN+rVV10": -0.4, "r²SCAN": -0.4, "PBEsol": -0.6, "LDA": -0.5, "HSE06": -0.5, "methods_agree_on_the_sign": "yes"}, "the wurtzite phase's C33, in GPa": {"r²SCAN+rVV10": -26, "r²SCAN": -27, "PBEsol": -24, "LDA": -25, "HSE06": -26, "methods_agree_on_the_sign": "yes"}}, "r²SCAN+rVV10_structure_of_the_wurtzite_phase": {"cell_A": [[9.414, 0.0, 0.0], [0.0, 10.871, 0.0], [0.0, 0.0, 10.059]], "fractional_positions": {"Al": "0.9971 0.0019 0.0020; 0.1647 0.2523 0.9988; 0.9995 0.1675 0.2490; 0.1633 0.4160 0.2486; 0.9983 0.9985 0.4975; 0.1656 0.2560 0.4979; 0.9995 0.1676 0.7482; 0.1614 0.4180 0.7488; 0.9994 0.4999 0.9983; 0.1645 0.7475 0.0011; 0.0016 0.6647 0.2515; 0.1628 0.9156 0.2450; 0.9944 0.5005 0.5035; 0.1579 0.7498 0.4997; 0.9996 0.6660 0.7492; 0.1590 0.9149 0.7633; 0.3328 0.9983 0.9877; 0.5028 0.2488 0.0115; 0.3304 0.1702 0.2431; 0.4986 0.4165 0.2388; 0.4988 0.2489 0.4906; 0.3323 0.1610 0.7605; 0.3311 0.5016 0.0097; 0.5020 0.7458 0.9974; 0.3305 0.6678 0.2499; 0.5041 0.9174 0.2442; 0.5063 0.7492 0.5001; 0.3275 0.6733 0.7477; 0.5038 0.9128 0.7622; 0.6695 0.0004 0.0003; 0.8321 0.2494 0.9970; 0.6697 0.1647 0.2506; 0.8381 0.4142 0.2505; 0.6707 0.9960 0.4983; 0.8329 0.2474 0.4999; 0.6641 0.1570 0.7444; 0.8366 0.4180 0.7486; 0.6711 0.5018 0.0070; 0.8343 0.7513 0.9962; 0.8340 0.9202 0.2521; 0.6758 0.5009 0.4977; 0.8371 0.7533 0.5013; 0.6741 0.6698 0.7480; 0.8368 0.9177 0.7496", "Sr": "0.3362 0.0059 0.5110; 0.5003 0.4104 0.7535", "Ge": "0.3280 0.5040 0.4960; 0.6690 0.6693 0.2524", "N": "0.9968 0.0026 0.1891; 0.1613 0.2528 0.1856; 0.0011 0.1676 0.4403; 0.1609 0.4235 0.4384; 0.0017 0.0022 0.6899; 0.1687 0.2502 0.6906; 0.9996 0.1675 0.9381; 0.1683 0.4192 0.9391; 0.9991 0.5005 0.1883; 0.1658 0.7466 0.1887; 0.9955 0.6621 0.4407; 0.1393 0.9019 0.4268; 0.9997 0.4993 0.6916; 0.1617 0.7549 0.6906; 0.9987 0.6656 0.9398; 0.1579 0.9128 0.9516; 0.3333 0.9990 0.1897; 0.5051 0.2469 0.1969; 0.3281 0.2021 0.4208; 0.5012 0.4243 0.4430; 0.3304 0.9918 0.7476; 0.4940 0.2100 0.6708; 0.3348 0.1734 0.9491; 0.5017 0.4190 0.9884; 0.3277 0.5024 0.1988; 0.5024 0.7444 0.1880; 0.3334 0.6697 0.4392; 0.5295 0.9000 0.4251; 0.3029 0.5171 0.6758; 0.5011 0.7485 0.6906; 0.3330 0.6656 0.9393; 0.5072 0.9116 0.9505; 0.6707 0.0009 0.1874; 0.8328 0.2507 0.1877; 0.6691 0.1642 0.4382; 0.8359 0.4122 0.4377; 0.6685 0.9913 0.6903; 0.8300 0.2496 0.6903; 0.6646 0.1667 0.9371; 0.8323 0.4165 0.9403; 0.6734 0.5051 0.1982; 0.8329 0.7507 0.1901; 0.6721 0.6656 0.4377; 0.8348 0.9169 0.4401; 0.6970 0.5160 0.6776; 0.8381 0.7544 0.6902; 0.6693 0.6652 0.9399; 0.8342 0.9170 0.9396"}}, "run_times": ["one phase's search with PET-MAD, and its r²SCAN+rVV10 relaxations in our DFT code, 2 runs (96 atoms): 114 to 189 s each on 8 vCPUs (AMD EPYC, Intel Xeon).", "r²SCAN+rVV10 relaxations and responses to fields and strains, for 1 phase, in our DFT code (96 atoms): 725 s on 16 vCPUs (AMD EPYC).", "the phases relaxed again in r²SCAN, in our DFT code, with steps from PET-MAD (96 atoms): 91 s on 8 vCPUs (Intel Xeon).", "r²SCAN relaxations and responses to fields and strains, for 1 phase, in our DFT code (96 atoms): 1,300 s on 16 vCPUs (Intel Xeon).", "the phases relaxed again in PBEsol, in our DFT code, with steps from PET-MAD (96 atoms): 36 s on 8 vCPUs (Intel Xeon).", "PBEsol relaxations and responses to fields and strains, for 1 phase, in our DFT code (96 atoms): 392 s on 16 vCPUs (AMD EPYC).", "the phases relaxed again in LDA, in our DFT code, with steps from PET-MAD (96 atoms): 105 s on 8 vCPUs (Intel Xeon).", "LDA relaxations and responses to fields and strains, for 1 phase, in our DFT code (96 atoms): 247 s on 16 vCPUs (AMD EPYC).", "HSE06 relaxations and responses to fields and strains, for 1 phase, in our DFT code (96 atoms): 3,145 s on 16 vCPUs (AMD EPYC)."]}